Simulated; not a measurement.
{"formula": "AuZn3Ga", "space_group": "P2_1", "property": "optical response and colour of a metal", "method": {"name": "r²SCAN", "program": "dft", "known_error": "In our tests on 21 metals, its reflectance near 633 nm missed the measured one by 4 percentage points in the median, but by 19 to 28 in copper, TiN and AuAl₂, and in an earlier test by 38 in VN."}, "notes": ["The spectrum is that of independent particles, without local fields or spin–orbit coupling. The free electrons' damping isn't calculated, but taken as 0.1 eV. The transitions between bands are smeared by 0.1 eV, and their lifetimes, which would smooth peaks and dips, are left out.", "A reflectance is a flat surface's at normal incidence, and the colour is that of its mirror reflection in daylight. They and ε are means over polarisations. The film is free-standing and has that mean ε, and the sunlight is AM1.5G. The sphere is far smaller than the wavelength, and a value for a range is a mean over photon energy.", "r²SCAN puts the filled d bands of Au too high, so any transitions from them begin too low, in a true metal by some tenths of an eV.", "The lowest plasmon is taken as the first energy at which ε₁ rises through zero with an ε₂ under 2, or under 5 if that zero is sharp. The strongest peak of energy loss can lie far higher. Over 8 eV ε₁ often grazes zero, so the plasmon can be many eV wide, and another zero could have counted. Its energy hasn't been tested against measurement."], "values": {"unscreened_plasma_energy_of_free_electrons_eV": 6.79, "least_unscreened_plasma_energy_over_polarisations_eV": 6.07, "polarisation_of_plasmon_and_onset": "in the direction in which the crystal conducts best", "lowest_plasmon_eV": 13.13, "interband_onset_eV": null, "reflectance_percent": {"450 nm": 77, "550 nm": 75, "633 nm": 74, "650 nm": 74}, "permittivity_at_633_nm": {"ε1": -21, "ε2": 32}, "interband_ε2": {"0.5 eV": 99, "0.75 eV": 84, "1 eV": 63, "1.25 eV": 49, "1.5 eV": 39, "2 eV": 31, "3 eV": 13, "5 eV": 2.8}, "plasmonic_quality_−ε1/ε2_at_633_nm": 0.66, "colour_CIELAB": {"L*": 89, "a*": 0, "b*": -1, "C*": 1}, "sunlight_absorbed_by_an_opaque_piece_percent": 23, "daylight_through_a_10_nm_film_percent": 12, "width_of_hyperbolic_range_eV": 0.0, "absorption_of_a_small_sphere_in_water_um2_per_um3": {"400 to 700 nm": 7.9, "700 to 1350 nm": 2.5}, "mean_interband_ε2_from_800_to_2500_nm": 64}, "structure": {"cell": {"a": 4.301, "b": 4.889, "c": 7.756, "beta": 100.47}, "sites": [["Au", "2a", 0.1098, 0, 0.268], ["Zn", "2a", 0.0493, 0.4999, 0.1006], ["Zn", "2a", 0.3164, 0.2911, 0.5532], ["Zn", "2a", 0.4586, 0.305, 0.912], ["Ga", "2a", 0.3647, 0.8204, 0.7052]], "relaxed_in": "r²SCAN", "starting_structure": "a calculated one from the Alexandria database"}, "ground_state": {"method": "r²SCAN", "program": "dft", "energy_above_hull_meV_per_atom": 92, "magnetic_order": "none"}, "notes_on_the_results": {"notes": ["The free electrons' plasma energy is 6.79 eV (7.7 at 31° from a, 6.5 along b and 6.1 at 21° from c). The plasmon is given for light polarised in the direction in which the crystal conducts best. With the transitions between bands, the lowest plasmon lies at 13.13 eV, where that polarisation's ε₁ rises through zero and ε₂, with the free electrons' part, is 1.0.", "For light polarised in the direction in which the crystal conducts best, the ε₂ of the transitions between bands is already over 1 at 0.3 eV, the lowest energy that is looked at, so no onset is given. A clear window, in which it stays under 1 just above the plasmon, is looked for only where the plasmon lies under 5 eV.", "At 633 nm, depending on the polarisation, the reflectance runs from 71 to 80%, a contrast of 8 points by the unrounded values.", "The absorption of a small sphere of it in water has no strong, clear peak between 0.5 and 5 eV, but rises to 142 μm² per μm³ by 5 eV. The sphere's plasmon needs ε₁ near −3.5 and a small ε₂."]}, "run_times": {"this_property": ["r²SCAN single point with independent-particle optics (10 atoms, 400 k-points, 200-point k-mesh for the optics, 119 bands, k·p interpolation between the k-points): 53 s on 16 vCPUs (AMD EPYC)."]}}